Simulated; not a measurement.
{"property": "core-level binding energies and their shifts (XPS)", "surface": "bare Ta(110)", "species": "C4F6 (hexafluorobutadiene), after a reaction on the surface. It is split into 4 × F (bonded to the surface's Ta) and C4F2 (bonded to the surface's Ta). Within the adsorbate 4 C–F bonds opened.", "structure_from": "r²SCAN+rVV10 in our DFT code relaxed it, after a search with a learned potential. That search was for the whole adsorbate and met this product on the way, so other products may lie lower, and the barrier to it wasn't calculated. In that functional it lies at -15.91 eV from the clean slab and the free adsorbate.", "series": ["Core levels of the products of the adsorption of the fluorocarbons on bare Ta(110), changing the carbon frame", "Core levels of the products of the adsorption of C4F6 on the close-packed faces of bare metals, changing the metal"], "slab": "The slab was cut from the bulk crystal, with 4 atomic layers. The lowest 2 are held at the bulk's places. Here its cell has 64 Ta, 6 F and 4 C in all, on 1.23 nm², which makes 0.81 of the added species per nm².", "definition": "A binding energy is the energy that takes one electron out of that atom's core shell, with the other electrons relaxed and the nuclei held, as in the main line of an X-ray photoelectron spectrum (XPS). It counts from the Fermi level. For a shift from a gas, the clean face's work function is added. A shift is this line less the other, so that a positive one is a higher binding energy. Its initial-state part is the change in the depth of the shell's Kohn–Sham level without a hole, and its final-state part is the rest, which is negative where the hole is better screened. Satellites, multiplets and vibrations are left out.", "method": "Plane-wave PAW DFT in VASP 6.6.1, in r²SCAN, RPBE and PBEsol, all on that one structure, with a cutoff of 450 eV, real-space projectors, Gaussian smearing of 0.15 eV, a shifted 3×3 mesh, and the Coulomb kernel cut off across the vacuum. The PAW files are Ta_pv, F and C. Each energy is the difference of two self-consistent total energies, with and without the hole (ΔSCF). The hole is spherical and has no spin, and the rest of the core is frozen. The runs have no spin. The electron goes to the Fermi level. Our own classical correction, for a charge and its mirror image with the calculated dipole, takes out the repulsion of the hole's periodic images. Charges are Bader's, from critic2, and count the hole's own. They're only a rough guide to a shift, since a hole makes its atom's basin swell, and the border between two atoms of one element moves easily. So a species' gain of Bader electrons overstates what the hole draws from the slab, most of all where its atom is bonded to the surface. A bond here is a distance within about 0.4 Å of the sum of two covalent radii.", "scale": "The calculation gives only differences, so each functional is made to match one measured line of each element, which no shift depends on: F 1s at 694.31 eV in HF gas (as given by Beach, 1985); C 1s at 290.84 eV in CH4 gas (as given by Wang and Chong, 2025); Ta 4f7/2 at 21.6 eV from the Fermi level in tantalum (as given by the X-Ray Data Booklet).", "known_errors": "Our lab check was on faces of metals, clean and with atoms or small molecules. r²SCAN missed 19 measured shifts of the substrate's own top atoms by 0.07 eV on average, or 20% of their mean size (RPBE by 0.06 eV and PBEsol by 0.06 eV), and by 0.1 at most, and had the right sign in 15 of the 15 of 0.2 eV or more. It missed 34 binding energies by 0.20 eV on average, or 0.05% (RPBE by 0.26 eV and PBEsol by 0.27 eV), and by 0.7 at most. In a change of those from one species or surface to another it missed by 0.29 eV, or 23% of the changes' mean size. That met our own marks. It had no case like this one, with such a species on this sort of substrate, so these values' errors may be larger. On the molecules by which we chose the PAW files, r²SCAN's shifts differed on average from those of all-electron PySCF, whose whole core relaxes, by 0.03 eV for F (3%; 8 molecules; 0.01 eV in the final-state part alone), 0.05 eV for C (1%; 10 molecules; 0.03 eV in the final-state part alone) and 0.19 eV for Ta (6%; 3 molecules; 0.07 eV in the final-state part alone). In tests on Al, Cu or Ru, a line moved by 0.02 eV on average and 0.07 at most with the holes twice as far apart, at the same coverage (6 holes, in PBEsol); by 0.01 eV on average and 0.02 at most with a finer k-mesh (6 holes, in PBEsol); by 0.04 eV on average and 0.14 at most with a cutoff of 600 eV and exact projectors (6 holes, in r²SCAN). At the top of a tall species the holes' distance moved one by 0.11 eV. No thicker slab of a metal was tested. No shift of a surface species from a free molecule was checked against measurements, and such a one also has the error of the face's vacuum level. The lines are for this coverage, and include the field of the species in the other cells. In three PBEsol tests outside metals, a quarter of the coverage moved a line by 0.14 to 0.37 eV, or 14 to 27% of the species' change to the vacuum level. A line also depends on its structure: bonds 0.02 Å shorter moved one molecule's Hf 4f by 0.22 eV.", "not_calculated": "The lines of 2 further sorts of atom in or beside the species.", "substrate": {"about": "Its own lines are of a hole in a supercell of 64 atoms of the bulk crystal, at the slab's calculated lattice. The scales' crystals have lattices of their own, so even a pure metal's line can differ a little from the one that sets its scale.", "binding_energy_eV": {"Ta 4f7/2": {"r²SCAN": 21.57, "RPBE": 21.57, "PBEsol": 21.57}}, "clean_face's_work_function_eV": {"r²SCAN": 4.89, "RPBE": 4.66, "PBEsol": 4.88}, "work_function_with_the_species_in_r²SCAN_eV": 5.0}, "lines": [{"line": "F 1s", "atom": "F1", "which_is": "F, bonded to 3 Ta of the surface", "atoms_like_it_with_itself": 4, "bond_lengths_ang": {"surface Ta": [2.18, 2.24, 2.26]}, "height_over_the_clean_face's_outermost_heavy_atom_ang": 1.5, "binding_energy_eV": {"r²SCAN": 685.31, "RPBE": 685.27, "PBEsol": 685.38}, "shifts": [{"from": "free C4F6's F bonded to C (the mean of 4 such atoms, at 694.78 eV in r²SCAN)", "eV": {"r²SCAN": -4.58, "RPBE": -4.64, "PBEsol": -4.49}, "initial-state_part_in_r²SCAN_eV": -0.8, "final-state_part_in_r²SCAN_eV": -3.78}], "in_r²SCAN": {"bader_charge_without_and_with_the_hole_e": [-0.78, -0.09], "species'_gain_of_bader_electrons_with_the_hole": 0.37, "range_of_the_like_atoms'_initial-state_shifts_from_this_one_eV": [-0.01, 0.06], "correction_for_the_hole's_images_already_included_eV": 0.0}}, {"line": "C 1s", "atom": "C2", "which_is": "C in C4F2, bonded to C, and to 4 Ta of the surface", "atoms_like_it_with_itself": 1, "bond_lengths_ang": {"C": [1.39], "surface Ta": [2.07, 2.28, 2.59, 2.63]}, "height_over_the_clean_face's_outermost_heavy_atom_ang": 1.3, "binding_energy_eV": {"r²SCAN": 283.01, "RPBE": 283.1, "PBEsol": 283.31}, "shifts": [{"from": "free C4F6's C bonded to 2 F and C", "eV": {"r²SCAN": -8.2, "RPBE": -7.96, "PBEsol": -7.77}, "initial-state_part_in_r²SCAN_eV": -4.28, "final-state_part_in_r²SCAN_eV": -3.92}], "in_r²SCAN": {"bader_charge_without_and_with_the_hole_e": [-0.84, -1.46], "species'_gain_of_bader_electrons_with_the_hole": 0.94, "correction_for_the_hole's_images_already_included_eV": 0.0}}, {"line": "C 1s", "atom": "C3", "which_is": "C in C4F2, bonded to 2 C, and to 3 Ta of the surface", "atoms_like_it_with_itself": 1, "bond_lengths_ang": {"C": [1.42, 1.44], "surface Ta": [2.21, 2.28, 2.31]}, "height_over_the_clean_face's_outermost_heavy_atom_ang": 1.5, "binding_energy_eV": {"r²SCAN": 283.75, "RPBE": 283.81, "PBEsol": 283.99}, "shifts": [{"from": "free C4F6's C bonded to 2 C and F", "eV": {"r²SCAN": -5.53, "RPBE": -5.38, "PBEsol": -5.23}, "initial-state_part_in_r²SCAN_eV": -1.79, "final-state_part_in_r²SCAN_eV": -3.74}], "in_r²SCAN": {"bader_charge_without_and_with_the_hole_e": [-0.7, -1.43], "species'_gain_of_bader_electrons_with_the_hole": 0.93, "correction_for_the_hole's_images_already_included_eV": 0.0}}, {"line": "C 1s", "atom": "C4", "which_is": "C in C4F2, bonded to F and C, and to 3 Ta of the surface", "atoms_like_it_with_itself": 1, "bond_lengths_ang": {"F": [1.38], "C": [1.42], "surface Ta": [2.21, 2.35, 2.36]}, "height_over_the_clean_face's_outermost_heavy_atom_ang": 1.6, "binding_energy_eV": {"r²SCAN": 285.15, "RPBE": 285.17, "PBEsol": 285.36}, "shifts": [{"from": "free C4F6's C bonded to 2 F and C", "eV": {"r²SCAN": -6.06, "RPBE": -5.89, "PBEsol": -5.72}, "initial-state_part_in_r²SCAN_eV": -2.51, "final-state_part_in_r²SCAN_eV": -3.55}], "in_r²SCAN": {"bader_charge_without_and_with_the_hole_e": [-0.06, -0.72], "species'_gain_of_bader_electrons_with_the_hole": 0.92, "correction_for_the_hole's_images_already_included_eV": 0.0}}, {"line": "C 1s", "atom": "C5", "which_is": "C in C4F2, bonded to F and 2 C, and to Ta of the surface", "atoms_like_it_with_itself": 1, "bond_lengths_ang": {"F": [1.35], "C": [1.39, 1.44], "surface Ta": [2.34]}, "height_over_the_clean_face's_outermost_heavy_atom_ang": 2.1, "binding_energy_eV": {"r²SCAN": 285.99, "RPBE": 285.93, "PBEsol": 286.09}, "shifts": [{"from": "free C4F6's C bonded to 2 C and F", "eV": {"r²SCAN": -3.28, "RPBE": -3.26, "PBEsol": -3.13}, "initial-state_part_in_r²SCAN_eV": 0.52, "final-state_part_in_r²SCAN_eV": -3.8}], "in_r²SCAN": {"bader_charge_without_and_with_the_hole_e": [0.38, -0.64], "species'_gain_of_bader_electrons_with_the_hole": 0.97, "correction_for_the_hole's_images_already_included_eV": 0.0}}, {"line": "F 1s", "atom": "F6", "which_is": "F in C4F2, bonded to C", "atoms_like_it_with_itself": 1, "bond_lengths_ang": {"C": [1.38]}, "height_over_the_clean_face's_outermost_heavy_atom_ang": 2.9, "binding_energy_eV": {"r²SCAN": 685.22, "RPBE": 685.26, "PBEsol": 685.32}, "shifts": [{"from": "free C4F6's F bonded to C (the mean of 4 such atoms, at 694.78 eV in r²SCAN)", "eV": {"r²SCAN": -4.67, "RPBE": -4.65, "PBEsol": -4.56}, "initial-state_part_in_r²SCAN_eV": -1.46, "final-state_part_in_r²SCAN_eV": -3.21}], "in_r²SCAN": {"bader_charge_without_and_with_the_hole_e": [-0.65, 0.01], "species'_gain_of_bader_electrons_with_the_hole": 0.76, "correction_for_the_hole's_images_already_included_eV": -0.03}}, {"line": "F 1s", "atom": "F7", "which_is": "F in C4F2, bonded to C", "atoms_like_it_with_itself": 1, "bond_lengths_ang": {"C": [1.35]}, "height_over_the_clean_face's_outermost_heavy_atom_ang": 3.2, "binding_energy_eV": {"r²SCAN": 685.89, "RPBE": 685.91, "PBEsol": 685.95}, "shifts": [{"from": "free C4F6's F bonded to C (the mean of 2 such atoms, at 693.71 eV in r²SCAN)", "eV": {"r²SCAN": -2.94, "RPBE": -2.95, "PBEsol": -2.87}, "initial-state_part_in_r²SCAN_eV": -0.05, "final-state_part_in_r²SCAN_eV": -2.89}], "in_r²SCAN": {"bader_charge_without_and_with_the_hole_e": [-0.67, 0.02], "species'_gain_of_bader_electrons_with_the_hole": 0.75, "correction_for_the_hole's_images_already_included_eV": -0.04}}, {"line": "Ta 4f7/2", "atom": "Ta8", "which_is": "surface Ta bonded to 10 Ta, and to F and 3 C of the species", "atoms_like_it_with_itself": 1, "bond_lengths_ang": {"Ta": "2.83 to 3.34", "species F": [2.22], "species C": [2.28, 2.36, 2.59]}, "height_over_the_clean_face's_outermost_heavy_atom_ang": 0.1, "binding_energy_eV": {"r²SCAN": 22.57, "RPBE": 22.5, "PBEsol": 22.49}, "shifts": [{"from": "the substrate's own line", "eV": {"r²SCAN": 1.0, "RPBE": 0.94, "PBEsol": 0.92}, "initial-state_part_in_r²SCAN_eV": 1.03, "final-state_part_in_r²SCAN_eV": -0.03}], "in_r²SCAN": {"bader_charge_without_and_with_the_hole_e": [0.81, 0.12], "correction_for_the_hole's_images_already_included_eV": 0.0}}, {"line": "Ta 4f7/2", "atom": "Ta9", "which_is": "surface Ta bonded to 10 Ta, and to 3 C of the species", "atoms_like_it_with_itself": 1, "bond_lengths_ang": {"Ta": "2.76 to 3.43", "species C": [2.21, 2.28, 2.34]}, "height_over_the_clean_face's_outermost_heavy_atom_ang": -0.1, "binding_energy_eV": {"r²SCAN": 21.95, "RPBE": 21.92, "PBEsol": 21.91}, "shifts": [{"from": "the substrate's own line", "eV": {"r²SCAN": 0.39, "RPBE": 0.35, "PBEsol": 0.34}, "initial-state_part_in_r²SCAN_eV": 0.33, "final-state_part_in_r²SCAN_eV": 0.06}], "in_r²SCAN": {"bader_charge_without_and_with_the_hole_e": [0.48, -0.23], "correction_for_the_hole's_images_already_included_eV": 0.0}}, {"line": "Ta 4f7/2", "atom": "Ta10", "which_is": "surface Ta bonded to 10 Ta, and to 2 C of the species", "atoms_like_it_with_itself": 1, "bond_lengths_ang": {"Ta": "2.81 to 3.34", "species C": [2.31, 2.35]}, "height_over_the_clean_face's_outermost_heavy_atom_ang": 0.1, "binding_energy_eV": {"r²SCAN": 22.16, "RPBE": 22.12, "PBEsol": 22.12}, "shifts": [{"from": "the substrate's own line", "eV": {"r²SCAN": 0.59, "RPBE": 0.55, "PBEsol": 0.55}, "initial-state_part_in_r²SCAN_eV": 0.62, "final-state_part_in_r²SCAN_eV": -0.03}], "in_r²SCAN": {"bader_charge_without_and_with_the_hole_e": [0.32, -0.39], "correction_for_the_hole's_images_already_included_eV": 0.0}}, {"line": "Ta 4f7/2", "atom": "Ta11", "which_is": "surface Ta bonded to 10 Ta, and to C and F of the species", "atoms_like_it_with_itself": 3, "bond_lengths_ang": {"Ta": "2.83 to 3.33", "species C": [2.21], "species F": [2.25]}, "height_over_the_clean_face's_outermost_heavy_atom_ang": 0.1, "binding_energy_eV": {"r²SCAN": 22.3, "RPBE": 22.25, "PBEsol": 22.24}, "shifts": [{"from": "the substrate's own line", "eV": {"r²SCAN": 0.74, "RPBE": 0.69, "PBEsol": 0.68}, "initial-state_part_in_r²SCAN_eV": 0.78, "final-state_part_in_r²SCAN_eV": -0.04}], "in_r²SCAN": {"bader_charge_without_and_with_the_hole_e": [0.56, -0.14], "range_of_the_like_atoms'_initial-state_shifts_from_this_one_eV": [-0.11, 0.07], "correction_for_the_hole's_images_already_included_eV": 0.0}}], "agreement_of_the_functionals": {"shifts_whose_sign_they_agree_on": 11, "shifts_whose_sign_they_disagree_on": 0, "their_mean_span": "0.16 eV, or 5% of the shifts' mean size"}, "clean_face's_top_atoms'_binding_energies_in_r²SCAN_eV": ["Ta bonded to 10 Ta, 0.0 Å deep: 21.91", "Ta bonded to 14 Ta, 2.2 Å deep: 21.58"], "structure": {"about": "In Å, with z along the outward normal. The atoms with lines are numbered, and the rest of the species and the slab's nearest atoms follow.", "cell_ang": [[11.41, 0.0, 0.0], [-3.803, 10.757, 0.0], [0.0, 0.0, 21.0]], "atoms": ["F1 0.00 0.00 0.00", "C2 2.47 2.15 -0.10", "C3 2.14 4.47 0.05", "C4 0.98 5.29 0.15", "C5 2.67 3.29 0.67", "F6 0.45 5.44 1.41", "F7 3.46 3.34 1.77", "Ta8 0.64 3.50 -1.35", "Ta9 3.47 3.64 -1.50", "Ta10 2.51 6.27 -1.35", "Ta11 -0.35 6.23 -1.35", "F 5.91 1.90 -0.03", "F -0.93 2.67 -0.02", "F -1.95 5.33 -0.06", "Ta 1.59 0.78 -1.38", "Ta -1.39 0.95 -1.38", "Ta 6.30 3.57 -1.39", "Ta -2.35 3.64 -1.40", "Ta -3.32 6.36 -1.44", "Ta 7.27 0.84 -1.45", "Ta -0.40 -1.76 -1.36", "Ta 4.39 0.85 -1.34", "Ta 4.43 4.95 -3.73", "Ta 2.50 2.21 -3.72", "Ta -1.32 4.91 -3.66", "Ta -0.37 2.22 -3.67", "Ta -1.26 8.90 -1.52", "Ta 1.57 8.95 -1.45", "Ta 1.54 4.92 -3.67", "Ta 0.60 7.61 -3.68", "Ta 3.45 7.61 -3.70", "Ta 5.36 6.29 -1.44", "Ta 5.35 2.23 -3.65", "Ta 4.39 8.96 -1.48", "Ta -2.27 7.61 -3.68"]}, "run_times": ["the ground state of a slab in VASP, in PBEsol and then RPBE and then r²SCAN (74 atoms): 2,174 s on 16 vCPUs (AMD EPYC).", "a core hole of a slab in VASP, in PBEsol and then RPBE and then r²SCAN, 11 runs (74 atoms): 1,696 to 3,208 s each on 16 vCPUs (AMD EPYC, Intel Xeon)."]}